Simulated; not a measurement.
{"formula": "Fe2Pd3Ag", "space_group": "P4/mmm", "property": "plasma frequency and Fermi velocity", "method": {"name": "r²SCAN", "program": "The DFT code and BoltzTraP2 26.3.1", "known_error": "In our tests on 28 metals, its plasma frequencies missed the measured ones by 13% in the median and were mostly too high, most of all in the magnets Fe and FeSn, at 1.7 and 2.6 times the measured."}, "notes": ["BoltzTraP2 interpolated the bands from 225 irreducible k-points. The sums over the Fermi surface are at 300 K, without spin–orbit coupling. The plasma frequency is Drude's, unscreened. All electrons are taken to have one mean free path λ, which isn't calculated. Correlations that make electrons heavier are left out.", "These are the figures of the magnetic order that is given, and can change much with that order.", "The remaining notes are on the crystal's structure and ground state.", "r²SCAN puts the magnetic metals Cr, Fe and Co too low in energy beside many of their compounds, so one that has been made can seem unstable, most of all where that element is among its competing phases.", "r²SCAN can give a metal moments that are too large, or that the real one lacks, and can choose the wrong order."], "values": {"plasma_frequency_eV": 6.34, "rms_fermi_velocity_1e5_m_per_s": 5.64, "resistivity_times_mean_free_path_1e-16_ohm_m2": 8.79, "lowest_plasma_frequency_eV": 5.99, "highest_plasma_frequency_eV": 6.5, "resistivity_times_mean_free_path_along_best_axis_1e-16_ohm_m2": 7.64, "resistivity_times_mean_free_path_along_worst_axis_1e-16_ohm_m2": 12.6, "spin_polarisation_of_current_percent": 45}, "structure": {"cell": {"a": 2.768, "c": 11.35}, "sites": [["Fe", "2g", 0, 0, 0.1605], ["Pd", "1c", 0.5, 0.5, 0], ["Pd", "2h", 0.5, 0.5, 0.3148], ["Ag", "1b", 0, 0, 0.5]], "relaxed_in": "r²SCAN", "starting_structure": "a calculated one from the Alexandria database"}, "ground_state": {"method": "r²SCAN", "program": "dft", "energy_above_hull_meV_per_atom": 15, "magnetic_order": "ferromagnetic"}, "notes_on_the_results": {"notes": ["The plasma frequency is 6.50 eV in the ab plane and 5.99 along c, with a root mean square of 6.34.", "The resistivity times λ is 7.64 × 10⁻¹⁶ Ω m² in the ab plane and 12.6 along c, with a harmonic mean of 8.79.", "The mean plasma frequency is 5.40 eV for the majority spin and 3.31 eV for the minority spin, which add in squares. In these sums the two spins have 0.12 and 0.58 states per eV and atom, with root-mean-square velocities of 11.6 and 3.24 × 10⁵ m/s. With one relaxation time, the current's spin polarisation is 45%, in favour of the majority spin."]}, "run_times": {"this_property": ["r²SCAN single point with band energies, 3 runs (6 atoms, 1,296 k-points, spin-polarised): from 12 s (bands at 98 k-points) to 21 s (bands at 320 k-points) on 16 vCPUs (AMD EPYC), summing to 52 s.", "BoltzTraP2, band interpolation and Boltzmann transport, 2 runs (6 atoms, 16 bands): 26 s (98 irreducible k-points) and 43 s (225 irreducible k-points) on 4 vCPUs (AMD EPYC).", "Together these used 18 vCPU-minutes."]}}